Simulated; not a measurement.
{"formula": "Mn2Se2S", "space_group": "R-3m", "property": "magnetic ground state among collinear orders", "method": {"name": "r²SCAN+rVV10", "program": "dft", "known_error": "On metals of V to Ni other than oxides and halides in our tests, it told rightly whether a magnet has a net moment or is an antiferromagnet in 82 of 96, made strong magnets' net moments 14% too large on average, and gave moments to 13 of 22 that have no magnetic order. Its competing phases and elements may have used any of our builds. Put on one zero, their energies agreed within 0.13 meV per atom in nine of ten, but about one magnetic run in fifty ended in another state."}, "notes": ["The moments are spins alone, and a site's is that within a sphere whose radius is about 0.4 of its atom's shortest bond.", "The polarisation is averaged over about 0.1 eV.", "Without a U, r²SCAN+rVV10 can turn an insulating sulfide or selenide with moments into a metal, as r²SCAN did GaV₄S₈ in our tests, though most such metals had no gap in HSE06 either.", "r²SCAN+rVV10 can give a metal moments that are too large, or that the real one lacks, and can choose the wrong order.", "r²SCAN's large moments on Mn made several metals' volumes over 5% too large in our tests."], "caution": "Some of these results are doubtful; see the notes after them.", "values": {"magnetic_order": "ferromagnetic", "kind_of_order_is_decided_in_this_method": true, "net_moment_μB_per_formula_unit": 8.0, "magnetisation_T": 0.95, "site_moments_μB": {"Mn": 3.9, "Se": -0.14}, "spin_polarisation_at_fermi_level_percent": 100, "whole_band_gap_of_the_insulating_spin_eV": 1.12, "list_of_orders": [{"order": "parallel spins", "energy_meV_per_magnetic_atom": 0}, {"order": "spins opposed in none of the Mn–Mn pairs at 3.58 Å, none at 3.72 Å, none at 5.16 Å and all at 5.81 Å", "energy_meV_per_magnetic_atom": 21}, {"order": "spins opposed in 2/3 of the Mn–Mn pairs at 3.58 Å, 2/3 at 3.72 Å, none at 5.16 Å and all at 5.81 Å", "energy_meV_per_magnetic_atom": 64}, {"order": "spins opposed in 2/3 of the Mn–Mn pairs at 3.58 Å, 2/3 at 3.72 Å, none at 5.16 Å and none at 5.81 Å", "energy_meV_per_magnetic_atom": 73}, {"order": "spins opposed in none of the Mn–Mn pairs at 3.58 Å, all at 3.72 Å, all at 5.16 Å and none at 5.81 Å", "energy_meV_per_magnetic_atom": 172}]}, "structure": {"cell": {"a": 3.576, "c": 26.715}, "sites": [["Mn", "6c", 0, 0, 0.3912], ["Se", "6c", 0, 0, 0.2235], ["S", "3a", 0, 0, 0]], "relaxed_in": "r²SCAN+rVV10", "starting_structure": "a calculated one from the Alexandria database"}, "ground_state": {"method": "r²SCAN+rVV10", "program": "dft", "energy_above_hull_meV_per_atom": 55}, "notes_on_the_results": {"notes": ["By their coarse meshes of k-points, the list's energies can be several meV off.", "The pairs that S bridges at over 140° are Mn–S–Mn at 5.16 Å (180°).", "This is the lowest state found from ten collinear starts. The list's distances and energies, per Mn, are from rougher runs with fewer k-points, on the structure relaxed from parallel spins. With the two compared states relaxed and with the full k-points, the best other state lies 17.7 meV per Mn higher. The list leaves out further states, from +115 up.", "The Mn ions lie on a symmetry axis and, by a rough count from the net moment, may have their d level partly filled, and no run started from a Jahn–Teller distortion that alternates from ion to ion. So r²SCAN+rVV10 could have missed a gap that needs such a distortion, or an order of the orbitals or charges.", "It is a half-metal, with its gap in the minority spin."]}}